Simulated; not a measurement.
{"formula": "LiBa2ReN4", "space_group": "P2_1/m", "property": "point defect", "of": {"defect": "N vacancy", "site": ["N", "2e", 0.3727, 0.25, 0.0337]}, "method": {"name": "HSE06 supercell at one k-point, with the atoms held where r²SCAN left them after a search in PBEsol, and corrected for its size", "program": "VASP 6.6.1, with our DFT code for the band gap and the permittivities, and pydefect 0.10.1 for the correction", "known_error": "Seven anion vacancies' levels were 0.5 eV from measured ones on average."}, "notes": ["Charges from +3 to −1 were calculated, in a supercell of 64 atoms whose images lie 10.1 Å apart. There, at one mean-value k-point, away from Γ, VASP relaxed nine defect structures with PBEsol, and then, with r²SCAN, the best at each charge that the defect held. A relaxation stops, often at its first step in the second functional, once it is predicted to gain under 4 meV more in the first or 8 meV in the second, and that gain is counted. One that runs out of steps may have up to 50 meV left. The size correction (after Kumagai and Oba) uses a static permittivity of 12.5 to 14.1 by axis. Of three sites it is on the one that is lowest at a charge of +3, by 0.47 and 0.87 eV in PBEsol. Its other charges were started only there, and on another site its levels may differ.", "VASP then ran HSE06 on three of the defect's structures and on the perfect cell, with the atoms held. Those are the states that were stable in r²SCAN or might become so, and the hybrid hasn't tested any other charge. The valence-band top is the perfect cell's highest level, moved by r²SCAN's step from its k-point to the true top, and the gap of 2.8 eV is HSE06's by our DFT code. These values leave out spin–orbit coupling, which hardly changes the ground state's gap.", "The remaining notes are on the crystal's structure and ground state.", "The gap in r²SCAN is typically 20 to 30% too narrow, by our tests."], "caution": "Some of these results are doubtful; see the notes after them.", "values": {"host_band_gap_eV": 2.82, "stable_charges": [1, 0], "further_charges_may_be_stable": true, "transition_levels": [{"charges": "+1/0", "above_valence_band_eV": null, "below_conduction_band_eV": null}]}, "structure": {"cell": {"a": 6.54, "b": 6.002, "c": 7.485, "beta": 109.71}, "sites": [["Li", "2e", 0.15, 0.25, 0.3644], ["Ba", "2e", 0.6912, 0.25, 0.4217], ["Ba", "2e", 0.7647, 0.25, 0.946], ["Re", "2e", 0.2073, 0.25, 0.7861], ["N", "2e", 0.3727, 0.25, 0.0337], ["N", "2e", 0.3793, 0.25, 0.6343], ["N", "4f", 0.032, 0.0077, 0.7347]], "relaxed_in": "r²SCAN", "starting_structure": "a calculated one from the Materials Project"}, "ground_state": {"method": "r²SCAN", "program": "our DFT code", "energy_above_hull_meV_per_atom": 0, "magnetic_order": "none"}, "notes_on_the_results": {"notes": ["As the Fermi level rises through the gap, the defect's charge goes from +1 to 0. (+1/0) isn't settled: at a charge of 0, the study in r²SCAN, with self-interaction taken out, traps its electron, and the hybrid binds it less than that study does, and by under 0.6 eV if at all, on a structure from that study. It isn't known whether the defect can turn negative.", "Counting from the valence-band top, the study from r²SCAN's energies, in the same gap, has (+1/0) at 2.35 eV. That study's energy at a charge of 0 isn't plain r²SCAN's, whose self-interaction tends to spread a carrier. The trapped electron's energy is taken from its orbital, as calculated in the same structure without that carrier. Not all of that study's levels are settled.", "At a charge of +1, its nearest Re (at first 1.80 Å away) moves about 0.3 Å outwards.", "With self-interaction taken out, the study in r²SCAN traps an electron 0.48 eV from the conduction-band bottom, at a charge of 0. Methods can differ by half an eV or more on such a carrier, even on one structure.", "These further numbers aren't settled. A state at a charge of 0 isn't counted, since a carrier is bound less than in r²SCAN with its self-interaction taken out. If it is counted, then by HSE06's own states, at +1 and 0, (+1/0) lies 0.23 eV below the conduction-band bottom. At a charge of 0 another structure lies 0.01 eV lower, but there a carrier has a wide orbital, which in so small a cell gains too much by exchange with itself.", "No starting structure put a second electron into the first one's distortion, so a state with two may lie lower than any here, which would deepen its level or add one.", "HSE06 often makes so wide a gap too narrow, by a few tenths of an eV or, in the widest, by over 2 eV, so levels may lie further from one edge or both than is given, and one just inside the true gap may be missed."]}, "run_times": {"this_property": ["Our DFT code, r²SCAN single point (16 atoms, 36 k-points): 10 s on 4 vCPUs (AMD EPYC).", "Our DFT code, HSE06 single point with band energies (16 atoms, 36 k-points, bands at 2 k-points): 1.7 min on 16 vCPUs (AMD EPYC).", "Our DFT code, r²SCAN single point with band energies (16 atoms, 80 k-points, bands at 4 k-points): 13 s on 4 vCPUs (AMD EPYC).", "Our DFT code, r²SCAN DFPT Γ-point phonons, permittivity and Born charges with their ground state (16 atoms, 60 k-points, further k-points of its own for the field's response): 42 s on 16 vCPUs (AMD EPYC).", "pydefect, finite-size charge corrections, 12 runs: 2 to 3 s each on 4 vCPUs, summing to 27 s.", "Its runs, timed or not, include those on the perfect crystal, and the semilocal search for the defect's structures."]}}